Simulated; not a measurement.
{"title": "In dissolved in Zr", "series": ["Guests in Zr, on the host's site", "In in elemental metals, on the host's site"], "method": "Plane-wave PAW DFT in our DFT code, in a neutral periodic cell of the ideal crystal, of fixed size, at 0 K, with no zero-point energy or spin–orbit coupling. The learned potential PET-MAD-S 1.6 proposed starting structures, and gives none of the values. r²SCAN relaxed them with quicker settings: a 2×2×2 k-mesh, a smearing of 0.2 eV, coarser grids, larger cores for a host's late metals, and plane waves that fade out around 390 eV. r²SCAN's energies are single points at those structures, on a 5×5×4 mesh (interpolated from a coarser one) with that cutoff at 390 eV and a search for lower electronic and magnetic states, and are extrapolated from a smearing of 0.1 eV to none. PBEsol, RPBE and optB86b-vdW gave single points on the coarse mesh, with spin only where r²SCAN has moments and with those structures stretched to each one's own lattice, and take r²SCAN's correction for the mesh.", "definitions": "A solution energy is that of putting one guest atom in the crystal, and is positive where that costs energy. The guest comes from body-centred tetragonal In. A removed host atom joins the host. A relaxation volume is by how much the defect would swell the crystal at a fixed shape (which the bulk modulus also assumes), from the cell's pressure. The strain energy is roughly what that swelling would take off the solution energy, and hasn't been taken off. A route's highest saddle includes the making of any vacancy, and so is its activation energy in equilibrium, along its easiest direction. Routes and sites that aren't listed aren't compared, and may be lower.", "known_errors": "These solution energies haven't been checked against measurements. In metals, solutes' activation energies by vacancies were on average 6% off the measured ones, and their differences 74%. That misses our mark for the differences. In tests, a final mesh 1.6 times as dense moved 9 solution energies by 0.03 eV on average (0.9% of their size, and 0.06 eV at most). Cells of twice the size moved 15 solution energies by 0.05 eV on average (1.4% of their size, and 0.19 eV at most). VASP in our DFT code's place moved 9 solution energies by 0.01 eV on average (0.3% of their size, and 0.03 eV at most).", "host": {"name": "Zr", "structure": "hexagonal close-packed", "space_group": "P6_3/mmc (194)", "r²SCAN lattice constants, Å": [3.245, 3.245, 5.155], "r²SCAN bulk modulus, GPa": 95, "supercell": "96 sites, at least 12.98 Å from their images"}, "sites": {"on the Zr site": {"solution energy, eV": {"r²SCAN": -0.87, "PBEsol": -0.82, "RPBE": -0.59, "optB86b-vdW": -0.72}, "agreement": "r²SCAN, PBEsol, RPBE and optB86b-vdW put it from -0.87 to -0.59 eV, a spread of 32% of r²SCAN's value.", "in r²SCAN": {"guest's nearest atoms' distances, Å": {"Zr": [3.17, 3.17, 3.17, 3.17, 3.17, 3.17, 3.21, 3.22, 3.22, 3.22, 3.22, 3.22]}, "guest's moment, μB": 0.0, "relaxation volume, Å³": -3.5, "those distances in the perfect crystal, Å": {"Zr": [3.19, 3.19, 3.19, 3.19, 3.19, 3.19, 3.24, 3.24, 3.24, 3.24, 3.24, 3.24]}, "guest's distance from the site, Å": 0.0, "largest move of a host atom, Å": 0.04, "strain energy of the fixed cell, eV": 0.0, "atoms around the guest (x y z from it, Å)": "Zr 0.00 1.85 2.57; Zr 0.00 1.85 -2.57; Zr -1.61 -0.93 -2.57; Zr -1.60 -0.93 2.57; Zr 1.60 -0.94 -2.57; Zr 1.61 -0.92 2.57; Zr 1.63 2.77 0.00; Zr 1.58 -2.80 0.00; Zr -3.22 0.03 0.00; Zr 3.22 0.03 0.00; Zr -1.58 -2.80 0.00; Zr -1.64 2.77 0.00"}}}, "compared": {"each route's highest saddle over the guest on its lowest site, eV": {"by vacancies": {"r²SCAN": 3.08, "PBEsol": 2.94, "RPBE": 2.73, "optB86b-vdW": 2.88}}}, "run_times": ["r²SCAN relaxation of the perfect supercell, in our DFT code (96 atoms): 91 s on 16 vCPUs (AMD EPYC).", "r²SCAN single points at the full cutoff, on the fine mesh with a search for lower electronic states, and on the coarse mesh, in our DFT code (96 atoms): 557 s on 16 vCPUs (AMD EPYC).", "single points in PBEsol, RPBE, optB86b-vdW, in our DFT code (96 atoms): 147 s on 8 vCPUs (AMD EPYC).", "relaxations of a reference crystal or molecule in each functional, in our DFT code, 4 runs (2 atoms): 6 to 25 s each on 8 vCPUs (AMD EPYC).", "a search for single sites' forms with the learned potential PET-MAD-S 1.6, which only proposes structures (96 atoms): 43 s on 4 vCPUs (AMD EPYC).", "r²SCAN relaxations of one site, in our DFT code (96 atoms): 169 s on 8 vCPUs (AMD EPYC 9755).", "r²SCAN single points at the full cutoff, on the fine mesh with a search for lower electronic states, and on the coarse mesh, in our DFT code (96 atoms): 35 s on one H100.", "single points in PBEsol, RPBE, optB86b-vdW, in our DFT code (96 atoms): 10 s on one H100."]}